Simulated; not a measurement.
{"formula": "RbVF4·2H2O", "space_group": "C2/c", "property": "band gap and magnetic moments under pressure", "method": {"name": "r²SCAN+U (U = 1 eV on V), from cells of slightly less and more volume with the shape and atoms relaxed, at 0 K", "program": "dft", "known_error": "In our tests of r²SCAN on nine mostly stiff crystals without moments, the gap's dE/d ln V was on average 1.0 eV from the measured one and its dE/dP 7 meV per GPa, though a soft crystal's error per GPa can be many times that, and those tests say nothing of a magnet's slopes."}, "notes": ["The remaining notes are on the crystal's structure and ground state.", "In our tests on five chlorides and bromides, the gap in r²SCAN with a U was up to 1.5 eV too narrow. We have tested no fluoride, whose gap may be several eV too narrow.", "r²SCAN+U can choose the wrong magnetic order, or give one to a crystal that really has none."], "caution": "Some of these results are doubtful; see the notes after them.", "values": {"gap_slope_with_pressure_meV_per_GPa": -22.7, "gap_slope_with_log_volume_eV": 0.52, "least_direct_gap_slope_with_log_volume_eV": 0.48, "log_moment_slope_with_log_volume": 0.01, "hydrostatic_bulk_modulus_GPa": 23.1}, "structure": {"cell": {"a": 11.961, "b": 6.289, "c": 9.123, "beta": 124.83}, "sites": [["Rb", "4e", 0, 0.2208, 0.25], ["V", "4c", 0.25, 0.25, 0], ["O", "8f", 0.1291, 0.3667, 0.7402], ["H", "8f", 0.0483, 0.2819, 0.6523], ["H", "8f", 0.177, 0.4063, 0.6846], ["F", "8f", 0.0905, 0.1613, 0.9846], ["F", "8f", 0.2388, 0.4733, 0.5787]], "relaxed_in": "r²SCAN+U (U = 1 eV on V)", "starting_structure": "a measured one from the Crystallography Open Database"}, "ground_state": {"method": "r²SCAN+U", "program": "dft", "energy_above_hull_meV_per_atom": 0, "band_gap_eV": 1.99, "magnetic_order": "ferromagnetic", "kind_of_order_is_decided_in_this_method": false}, "notes_on_the_results": {"notes": ["With 2% less and more volume (steps of 0.02 in ln V), and the shape and atoms relaxed, in the same magnetic order, the pressure changes by +0.48 and −0.44 GPa, which is a bulk modulus of 23.1 GPa. Each 1% of volume changes a by 0.08%, b by 0.52% and c by 0.39%, and the angles too.", "The r²SCAN+U gap changes by −11 meV when squeezed and by +10 meV when stretched, so dE/d ln V is 0.52 eV and dE/dP is −22.7 meV per GPa.", "The least direct gap changes by −10 meV when squeezed and by +10 meV when stretched, so its dE/d ln V is 0.48 eV and its dE/dP is −20.9 meV per GPa.", "The integral of the spin density's size, which is 0.18 μB per atom, changes by −0.02% when squeezed and by +0.03% when stretched, so d ln m/d ln V is 0.01. The net moment doesn't change.", "A slope of under 1 eV in the volume is within the method's error, so even its sign is unsure.", "The remaining notes are on the crystal's structure and ground state.", "The magnetic order is undecided, since the lowest states are too close to rank with confidence."]}, "run_times": {"this_property": ["r²SCAN+U relaxation in a fixed cell, 7 runs (24 atoms, 144 k-points, spin-polarised): from 25 s (1 step) to 73 s (5 steps) on 16 vCPUs (AMD EPYC), summing to 5.3 min.", "r²SCAN+U single point with band energies, 3 runs (24 atoms, 144 k-points, bands at 52 k-points, spin-polarised): 25 to 28 s each on 16 vCPUs (AMD EPYC), summing to 81 s.", "Together these used 1.8 vCPU-hours."]}}